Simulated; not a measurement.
{"film": "amorphous In–Ga–Zn oxide (In:Ga:Zn = 5:1:3)", "defect": "an oxygen vacancy", "method": "Plane-wave PAW DFT in VASP 6.6.1, with the potentials In_d, Ga_d_GW, Zn, O and H, at 450 eV, in a periodic amorphous cell of about 72 metal atoms, made self-consistent at the one k-point (¼, ¼, ¼). Each run begins with a rough one in PBEsol, which in a charged cell gives a BRMIX warning, as it starts from neutral atoms. Every run is a single point at a structure that r²SCAN relaxed in our DFT code, in a cell that a learned potential had quenched. A defect's structure is a minimum from a search about one site. It needn't be the lowest there, nor its charge the stable one. The cell has one defect for about 100 O, and a uniform background cancels any charge. Its O are matched to the perfect film's by the least movement, which also names any vacant site, and a distance from the defect is from the nearest of that site and its H. r²SCAN and LAK are meta-GGAs, and HSE06 is a screened hybrid. A quadrupole coupling, as NMR sees it, is C_Q = eQV_zz/h, where V_zz is the largest principal value in size of the electric field gradient at the nucleus, with the atoms at rest and no spin. η is that tensor's asymmetry, from 0 to 1, and near 1 the sign of C_Q means little. Q is 2.85783 for ²H, −25.58 for ¹⁷O, 772 for ¹¹⁵In, 107 for ⁷¹Ga and 122 for ⁶⁷Zn, in mb (Pyykkö, Mol. Phys. 116, 1328, 2018), the last good to 8%. The cores are frozen, so their polarisation is left out. The atoms described are any H, any hydroxyl's O, the nearest metal to any H on metal and, where electrons are trapped, the nearby metal or pair of metals whose spheres gain most s electrons in r²SCAN. Beside an H, those must also match the metals that hold the electrons in our DFT code. If that leaves no O or no metal, the most changed one is added, which is that within 4 Å whose 1s level the defect moves most, up or down. In, Ga and Zn count as bonded to O within 2.65, 2.35 and 2.5 Å, and to H within 2.45, 2.2 and 2.25, and H to O within 1.3.", "film's_making": "The film is modelled by 6 cubic, periodic and stoichiometric cells of 168 atoms, with no surface and no hydrogen of their own. A learned potential cooled each from a melt, at 10 K/ps from 1,900 to 700 K, at no pressure. 2 more of this film's cells were dropped for beginning to crystallise. r²SCAN relaxed the cells to zero pressure, though a cube keeps a shear stress of about 1 GPa, and aged them: it put a vacancy (neutral, and +2) or a proton at each O, or a hydride beside each metal atom, relaxed, undid that and relaxed again, and kept any form that was over 0.04 eV lower with no O–O or metal–metal bond. A wider search can still find lower ones. A sputtered or ALD film isn't made so, and its structure may differ.", "known_errors": "Against PySCF's r²SCAN with all electrons in 11 small molecules, the gradients at In, Ga and Zn were on average 10 to 12% too small with the usual potentials, and 2 to 4% with semicore ones, which free the next s and p shells. With either they were about 4% too small at O, and 3% too large at H. In four cells of amorphous InGaZnO₄, semicore potentials raised In's by 10%, Ga's by 9% and Zn's by 4%. No value here is corrected for that. In five defects' cells with the usual potentials, a cutoff of 600 eV or four k-points moved an element's in r²SCAN by under 1% on average. No larger cell was tried, and no second code has repeated a film.", "lab_check": "Against seven measured couplings of Zn, Ga and O in crystalline oxides and hydroxides, r²SCAN's median miss was 20%, which misses our bar of 15%, LAK's 20% and HSE06's 18%. r²SCAN's were 20 to 26% too small at three Ga, 43% at the one Zn, and up to 17% too large at three O. With semicore potentials, which we tried afterwards, its median miss was 18%. We found none at In or H, or in a film.", "series": "Quadrupole couplings: oxygen vacancies in amorphous In–Ga–Zn oxide (In:Ga:Zn = 5:1:3)", "cell": {"name": "cell 6, site 130", "atoms_with_no_defect": "In40 Ga8 Zn24 O96", "side_Å": 12.89, "film's_density_g/cm³": 6.31}, "charge": "+2", "metals_about_the_vacant_site_in_the_perfect_film": "InZn3", "atoms_within_4_Å_of_the_defect_or_described_below,_by_their_numbers_in_this_cell,_xyz_in_Å": "the vacant site: 0.00 0.00 0.00; O 119: 1.07 -0.05 -1.72; Zn 58: -0.15 -1.52 -1.52; In 38: -0.12 1.67 -1.37; O 145: 1.34 -0.67 1.70; Zn 50: 2.19 -0.61 -0.08; Zn 48: -0.43 -0.44 2.25; O 152: -1.93 -0.47 -1.46; O 94: 0.91 2.67 0.17; In 28: -2.77 0.43 0.38; O 80: -2.15 -0.98 1.76; O 164: -1.12 -2.76 -0.40; O 75: -2.16 2.14 -0.92; O 130: -0.62 1.42 2.88; O 111: 3.50 0.85 0.10; In 20: 0.58 2.97 2.22; O 158: -0.84 1.30 -3.43; O 91: 2.86 -2.41 -0.51; Zn 57: -2.58 -2.38 -1.72", "nuclei": [{"nucleus": "¹⁷O of atom 119", "is": "the most changed O within 4 Å", "neighbours_(and_how_many_O_each_metal_has)": "Zn at 1.92 Å (4 O), Zn at 2.06 Å (4 O), In at 2.13 Å (5 O), In at 2.37 Å (6 O)", "from_the_defect_Å": 2.03, "in_the_perfect_film": "In at 2.12 Å (6 O), In at 2.24 Å (6 O), In at 2.24 Å (6 O), Zn at 2.48 Å (5 O)", "moved_from_there_Å": 0.79, "in_the_perfect_film_in_r²SCAN": {"C_Q_MHz": 2.94, "η": 0.68}, "C_Q_MHz": {"r²SCAN": 2.11, "LAK": 2.04, "HSE06": 2.21}, "η": {"r²SCAN": 0.21, "LAK": 0.22, "HSE06": 0.19}}, {"nucleus": "⁶⁷Zn of atom 48", "is": "the most changed metal within 4 Å", "neighbours": "O at 1.87, 1.87 and 1.98 Å; nearest metal In at 3.12 Å", "from_the_defect_Å": 2.34, "in_the_perfect_film": "O at 1.90, 1.92, 2.01 and 2.10 Å; nearest metal In at 2.96 Å", "moved_from_there_Å": 0.23, "in_the_perfect_film_in_r²SCAN": {"C_Q_MHz": -28.3, "η": 0.82}, "C_Q_MHz": {"r²SCAN": 49.3, "LAK": 50.2, "HSE06": 49.8}, "η": {"r²SCAN": 0.56, "LAK": 0.55, "HSE06": 0.61}}], "other_atoms_within_4_Å": {"columns": "the atom (and its neighbours), its distance from the defect in Å, C_Q in MHz in the perfect film in r²SCAN, the same here in r²SCAN, LAK and HSE06, and η here in r²SCAN", "rows": ["Zn 58 (4 O) 2.16 -20.4 38.1 38.8 38.5 0.55", "In 38 (5 O, was 6 O) 2.17 -170 155 154 165 0.32", "O 145 (GaZn2) 2.27 3.15 5.46 5.09 5.67 0.14", "Zn 50 (4 O, was 5 O) 2.27 9.6 12.5 12.7 12.6 0.73", "O 152 (In2Zn2) 2.46 1.92 1.84 1.79 1.92 0.29", "O 94 (In4) 2.82 1.56 -2.40 -2.17 -2.58 0.94", "In 28 (5 O) 2.83 234 308 304 324 0.39", "O 80 (In2Zn) 2.95 3.97 4.48 4.20 4.66 0.21", "O 164 (In2Zn2) 3.01 -1.93 -2.10 -1.91 -2.18 0.32", "O 75 (In3Zn) 3.18 -2.26 -3.16 -3.06 -3.21 0.56", "O 130 (In2Zn2) 3.27 2.14 -2.41 -2.30 -2.47 0.87", "O 111 (In3Zn) 3.61 -2.16 2.18 2.10 2.27 0.69", "In 20 (5 O) 3.75 -139 -135 -132 -143 0.41", "O 158 (In4) 3.76 2.35 2.32 2.18 2.41 0.16", "O 91 (In2Zn2) 3.77 2.24 -1.70 -1.65 1.80 0.96", "Zn 57 (4 O) 3.91 -19.1 -21.1 -21.6 -22.1 0.70"]}, "run_times": ["r²SCAN ground state, with core levels and field gradients, in VASP, 2 runs (167 to 168 atoms): 766 to 793 s each on 16 vCPUs (AMD EPYC, Intel Xeon).", "LAK ground state, with core levels and field gradients, in VASP (167 atoms): 724 s on 16 vCPUs (Intel Xeon).", "HSE06 ground state, with core levels and field gradients, in VASP (167 atoms): 3,035 s on 16 vCPUs (Intel Xeon)."]}